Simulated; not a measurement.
{"formula": "GdFe2Ge2", "space_group": "I4/mmm", "property": "Mössbauer parameters", "of": {"nucleus": "155Gd"}, "method": {"name": "r²SCAN", "program": "dft", "known_error": "In our tests its isomer shifts missed 17 measured ones by 0.02 mm/s on average, of a range of 0.7."}, "notes": ["The parameters are for atoms at rest. Velocities are for the γ ray of 86.5 keV. The coupling is eQVzz, for the ground level's tabulated quadrupole moment Q of +1270 mb (Stone, IAEA, INDC(NDS)-0833, 2021).", "The isomer shift is against a source in SmPd₃, from the density at the nucleus by a straight line that is fitted to the measured shifts of 17 sites. Thirteen of those sites are in closely related silicides, and none is in an oxide. In our tests on three metals, Vzz was 0.4 to 1.6 times the measured one.", "Spin–orbit coupling is left out, which can move the gradients at and beside Gd. In our tests it moved some heavy elements' by next to nothing, and Bi's in Bi₂Se₃ by over half.", "The gradients are those of the magnetic state, whose order, uneven filling of the orbitals or slight distortion can give a site a gradient or an asymmetry that the structure's symmetry forbids.", "The remaining notes are on the crystal's structure and ground state.", "r²SCAN can give a metal moments that are too large, or that the real one lacks, and can choose the wrong order."], "caution": "The crystal's structure or ground state is in some doubt; see the notes after the results.", "structure": {"cell": {"a": 3.932, "c": 10.925}, "sites": [["Gd", "2a", 0, 0, 0], ["Fe", "4d", 0, 0.5, 0.25], ["Ge", "4e", 0, 0, 0.3844]], "relaxed_in": "r²SCAN", "starting_structure": "a calculated one from the Materials Project"}, "values": {"sites": {"Gd": {"isomer_shift_mm_per_s": 0.57, "quadrupole_coupling_mm_per_s": -0.83, "Vzz_1e21_V_per_m2": -1.89, "asymmetry": 0, "Vzz_axis": "along c"}}}, "ground_state": {"method": "r²SCAN", "program": "dft", "energy_above_hull_meV_per_atom": 0, "magnetic_order": "ferromagnetic", "kind_of_order_is_decided_in_this_method": false}, "notes_on_the_results": {"notes": ["No hyperfine field is given, since in our tests at Eu and Gd its contact part was 3 to 8 times the whole measured field.", "The remaining notes are on the crystal's structure and ground state.", "The magnetic order is undecided, since the lowest states are too close to rank with confidence."]}, "run_times": {"this_property": ["r²SCAN single point with electric field gradients (5 atoms, 4,500 k-points, spin-polarised): 72 s on 16 vCPUs (AMD EPYC).", "r²SCAN single point with electric field gradients (5 atoms, 2,048 k-points, spin-polarised): 83 s on 4 vCPUs (AMD EPYC).", "Together these used 25 vCPU-minutes."]}}